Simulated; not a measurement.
{"formula": "Cs2TlSb2Cl9", "space_group": "P-3m1", "property": "band gap", "method": {"name": "HSE06, without phonons or spin–orbit coupling, but for the values that name the coupling", "program": "dft", "known_error": "In our tests on ten halides of Tl or Pb, HSE06 without spin–orbit coupling missed the measured gap by 0.3 eV on average, either way."}, "notes": ["HSE06's band edges were sought on its k-mesh, at points where the ground state's bands lie at or near their edges, and where its own levels pointed to a narrower gap. So a place that symmetry doesn't fix is usually taken from those bands, and is only rough.", "The change that spin–orbit coupling makes to the gap is from HSE06 made self-consistent with it.", "In our tests on five halides of Tl or Pb, HSE06's gap with the coupling was 0.4 to 1.0 eV narrower than the measured one.", "Coordinates of k are in the reciprocal axes of the conventional cell."], "structure": {"cell": {"a": 7.386, "c": 9.246}, "sites": [["Cs", "2d", "1/3", "2/3", 0.3327], ["Tl", "1a", 0, 0, 0], ["Sb", "2d", "1/3", "2/3", 0.8094], ["Cl", "3e", 0.5, 0, 0], ["Cl", "6i", 0.1675, 0.8325, 0.6639]], "relaxed_in": "r²SCAN+rVV10", "starting_structure": "a calculated one, made by putting other elements into a structure from the Materials Project or the Crystallography Open Database and relaxing it with the learned potential PET-OMat"}, "values": {"band_gap_eV": 2.9, "gap_type": "indirect", "valence_top_at": "Γ", "conduction_bottom_at": "near k = (0, 0.22, 0.39)", "least_direct_gap_eV": 2.96, "least_direct_gap_at": "Γ", "band_gap_with_spin_orbit_eV": 2.65, "least_direct_gap_with_spin_orbit_eV": 2.78}, "ground_state": {"method": "r²SCAN+rVV10", "program": "dft", "energy_above_hull_meV_per_atom": 18, "band_gap_eV": 2.45, "band_gap_with_spin_orbit_eV": 2.21, "magnetic_order": "none"}, "run_times": {"this_property": ["HSE06 single point with band energies, 2 runs (14 atoms, 18 k-points): 10 s (bands at 1 k-point) and 38 s (bands at 3 k-points) on 16 vCPUs (Intel Xeon).", "HSE06+SOC single point with band energies (14 atoms, 18 k-points, bands at 1 k-point): 74 s on 32 vCPUs (Intel Xeon).", "Together these used 52 vCPU-minutes."]}}